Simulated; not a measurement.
{"formula": "ZnTa2O6", "space_group": "P4_2/mnm", "property": "point defect", "of": {"defect": "Sm on Zn's site"}, "method": {"name": "HSE06 supercell at one k-point, with the atoms held where r²SCAN left them after a search in PBEsol, and corrected for its size, with the 4f electrons of Sm held in the core, as many as Sm³⁺ has", "program": "VASP 6.6.1, with our DFT code for the band gap and the permittivities, and pydefect 0.10.1 for the correction", "known_error": "This sort of defect wasn't checked systematically, but donors' levels deeper than 0.1 eV were 0.3 eV from measured ones on average, and anion vacancies' 0.5 eV; any level at which the 4f shell of Sm gains or loses an electron is missing, and so is any charge that needs one."}, "notes": ["Charges from +1 to −1 were calculated, in a supercell of 72 atoms whose images lie 9.5 Å apart. There, at one mean-value k-point, away from Γ, VASP relaxed eight defect structures with PBEsol, and then, with r²SCAN, the best at each charge that the defect held. A relaxation stops, often at its first step in the second functional, once it is predicted to gain under 4 meV more in the first or 8 meV in the second, and that gain is counted. One that runs out of steps may have up to 50 meV left. The size correction (after Kumagai and Oba) uses a static permittivity of 38 to 40 by axis.", "The 4f electrons of Sm are held in the core, so any band edge, level or trapping that they would bring is left out.", "Only the nearest neighbours are listed, so longer bonds may be left out.", "In such a compound of Ta, HSE06's gap may be too wide as well as too narrow, and the levels' depths err with it.", "The remaining notes are on the crystal's structure and ground state.", "In a wide-gap oxide of Ti, V, Nb, Ta, Mo or W, the gap in r²SCAN is typically 0 to 15% below the measured edge of absorption, by our tests."], "caution": "Some of these results are doubtful; see the notes after them.", "values": {"host_band_gap_eV": 4.47, "stable_charges": null, "transition_levels": [{"charges": "+1/0", "above_valence_band_eV": null, "below_conduction_band_eV": null}]}, "structure": {"cell": {"a": 4.739, "c": 9.188}, "sites": [["Zn", "2a", 0, 0, 0], ["Ta", "4e", 0, 0, 0.332], ["O", "4f", 0.3109, 0.3109, 0], ["O", "8j", 0.2957, 0.2957, 0.323]], "relaxed_in": "r²SCAN", "starting_structure": "a calculated one from the Materials Cloud three-dimensional crystals database, as copied in the data set Massive Atomic Diversity"}, "ground_state": {"method": "r²SCAN", "program": "our DFT code", "energy_above_hull_meV_per_atom": 7, "magnetic_order": "none"}, "notes_on_the_results": {"notes": ["VASP then ran HSE06 on two of the defect's structures and on the perfect cell, with the atoms held. Those are the states that were stable in r²SCAN or might become so, and the hybrid hasn't tested any other charge. The valence-band top is the perfect cell's highest level, moved by r²SCAN's step from its k-point to the true top, and the gap of 4.5 eV is HSE06's by our DFT code. These values leave out spin–orbit coupling, which narrows the ground state's gap by 0.02 eV.", "The study in r²SCAN has these doubts. An electron traps itself beside it by 0.54 eV, and in the perfect crystal by 0.41 eV, so the defect hardly binds it, and the energy and levels at a charge of 0 aren't counted. The hybrid ran only on its structures, so a level beside a charge of 0 isn't settled here either.", "As the Fermi level rises through the gap, the defect's charge seems to go from +1 to 0. (+1/0) isn't settled: at a charge of 0, the study in r²SCAN, with self-interaction taken out, traps its electron, and the hybrid binds it less than that study does, and by under 0.6 eV if at all, on a structure from that study. It isn't known whether the defect can turn negative.", "Counting from the valence-band top, the study from r²SCAN's energies, in the same gap, has (+1/0) at 3.93 eV. That study's energy at a charge of 0 isn't plain r²SCAN's, whose self-interaction tends to spread a carrier. The trapped electron's energy is taken from its orbital, as calculated in the same structure without that carrier. Not all of that study's levels are settled.", "At a charge of +1, it has 6 O at 2.21 to 2.27 Å, where Zn had 6 O at 2.08 to 2.13 Å.", "With self-interaction taken out, the study in r²SCAN traps an electron 0.54 eV from the conduction-band bottom, at a charge of 0. Methods can differ by half an eV or more on such a carrier, even on one structure.", "These further numbers aren't settled. A state at a charge of 0 isn't counted, since a carrier is bound less than in r²SCAN with its self-interaction taken out. If it is counted, then by HSE06's own states, at +1 and 0, (+1/0) lies 0.26 eV below the conduction-band bottom.", "No starting structure put a second electron into the first one's distortion, so a state with two may lie lower than any here, which would deepen its level or add one.", "The remaining notes are on the crystal's structure and ground state.", "The crystal lies 7 meV per atom above another structure of this formula, a measured one (COD 2002311) in space group Pbcn."]}, "run_times": {"this_property": ["Our DFT code, r²SCAN single point (18 atoms, 75 k-points): 10 s on 4 vCPUs (AMD EPYC).", "Our DFT code, HSE06 single point with band energies (18 atoms, 32 k-points, bands at 1 k-point): 25 s on 16 vCPUs (AMD EPYC).", "Our DFT code, r²SCAN single point with band energies (18 atoms, 108 k-points, bands at 4 k-points): 9 s on 4 vCPUs (AMD EPYC).", "Our DFT code, r²SCAN DFPT Γ-point phonons, permittivity and Born charges with their ground state (18 atoms, 75 k-points, further k-points of its own for the field's response): 22 s on 16 vCPUs (AMD EPYC).", "pydefect, finite-size charge corrections, 15 runs: 2 to 4 s each on 4 vCPUs (AMD EPYC), summing to 42 s.", "Its runs, timed or not, include those on the perfect crystal, and the semilocal search for the defect's structures."]}}